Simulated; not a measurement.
{"fragment": "Ir(cyclo[C(CHCH3)CHCHCHCH])", "formula": "IrC7H8", "face": "Ir(111)", "about": "Part of a network of reactions for the thermal atomic layer deposition of Ir on itself. The slab was cut from the crystal at rev-vdW-DF2's lattice (a = 3.859 Å), and is 11.1 Å thick, with its lowest 67% of atoms held. In rev-vdW-DF2's tests of this slab with Cl, CO and an adatom, a finer k-mesh than the energies' moved an energy of adsorption by up to 0.02 eV (1.0%), a wider cell (where the site was the same) by 0.05 eV (2.3%), and more held layers by 0.06 eV (2.9%), where the percentages are of those energies' mean size.", "method": "Plane-wave PAW DFT. rev-vdW-DF2 made the structures and vibrations, from starts that learned potentials proposed, and r²SCAN+rVV10, optB88-vdW and RPBE are single points on those structures. optB88-vdW is close kin to rev-vdW-DF2, so their agreement shows little, and RPBE has no dispersion, so it binds large fragments too weakly. A star marks what is adsorbed. Each fragment is alone in its cell on a clean face, where a film that grows is crowded and rough. Energies are electronic, with no zero-point energy unless they say so. The slab is Ir96, with its lowest 64 atoms held, in a cell of 1.03 nm² by 30 Å, with a dipole correction. Its k-mesh is 2×2 shifted for structures and 3×3 shifted for energies, which are extrapolated from a Gaussian smearing of 0.2 eV. Each energy had a search for lower electronic states. rev-vdW-DF2's also tested for a magnet, and the other methods have spin only where it found one. Free molecules and solids were relaxed in rev-vdW-DF2 too, in cells and meshes of their own, and each method has one cutoff for them and the slab. Atoms count as bonded within 1.22 times the sum of their covalent radii plus 0.1 Å, and hollows of different stacking aren't told apart. Wavenumbers are with the slab held still, so by the reduced mass the stretch of a bond to one of its atoms is too low, by up to about half where that atom is much the lighter.", "search": "The learned potential PET-MAD relaxed 112 starts, which were made by docking it at random sites. It then tried 96 changes to the lowest. Another learned potential relaxed 144 more starts. DFT relaxed 4 of the proposed structures.", "known_errors": ["Against 9 binding energies of H, O and small molecules on Ru, Rh and Ir, derived from measurements, the mean absolute error was 0.33 eV (29% of the mean size) in rev-vdW-DF2, 0.49 (43%) in r²SCAN+rVV10, 0.33 (29%) in optB88-vdW and 0.29 (25%) in RPBE. In rev-vdW-DF2, all of them were too strong. RPBE's error is mostly that of NH₃ and two alkanes, which it binds too weakly or not at all. In rev-vdW-DF2, 7 differences between them of over 0.2 eV (0.61 on average) were 25% off, and 100% had the right sign. So rev-vdW-DF2 missed our pass mark (0.2 eV and 25%, with differences under 50% off and 85% right in sign). Trends between faces are barely tested. No measured case had a halogen, a precursor or a large ligand, or was on Mo or a compound.", "In all 26 whole reactions that were checked against tabulated enthalpies (of metal halides, carbonyls and RuO₄), all four methods put the way from the gaseous precursor to the film too far uphill, by a mean 1.6 to 1.9 eV a molecule (47% to 57% of the mean size). Their spread doesn't show this error, and how it's shared among the steps is unknown.", "A random 75 early fragments were searched again, about three times as hard and from another seed. In rev-vdW-DF2 that found a state over 0.1 eV lower (3% of a mean formation energy) in 6 of them, by at most 0.8 eV. The larger ones among them had had about 50 to 65 starts on PET-MAD, where later ones have 112."], "first_starts_that_became_something_else_on_PET-MAD": {"Ir(cyclo[CCHCH(CHCH3)CHCH])*": 1, "Ir(cyclo[C(CHCH3)CCHCHCH])* + H*": 1}, "formation_energy_eV": {"reaction": "Ir(solid) + 7 CH4(g) → Ir(cyclo[C(CHCH3)CHCHCHCH])* + 10 H2(g)", "rev-vdW-DF2": 6.46, "r²SCAN+rVV10": 7.07, "optB88-vdW": 6.43, "RPBE": 8.58, "range": "2.15 eV, 30% of their mean size (0.64 eV without RPBE)", "signs": "agree"}, "in_rev-vdW-DF2": {"bonded": "Ir to 3 Ir; C to 1 Ir", "bonds_to_the_slab_Å": {"Ir1–Ir(s)": [2.5, 2.54, 2.57], "C6–Ir(s)": [2.2]}, "own_bonds_Å": {"C2–C6": 1.53, "Ir1–C8": 2.22, "C6–C8": 1.49, "Ir1–C9": 2.2, "C8–C9": 1.45, "Ir1–C11": 2.24, "C9–C11": 1.44, "Ir1–C13": 2.24, "C11–C13": 1.43, "Ir1–C15": 2.21, "C8–C15": 1.45, "C13–C15": 1.44}, "bader_charge_e": 0.15, "bader_charges_e": {"Ir1": 0.23, "C2": 0.02, "C6": -0.06, "C8": -0.05, "C9": -0.09, "C11": -0.08, "C13": -0.09, "C15": -0.09}, "work_function_eV": {"clean": 5.75, "with_it": 4.3}, "d_band_centre_of_the_bonded_atoms_when_clean_eV": -2.13, "largest_move_of_a_slab_atom_Å": 0.2, "wavenumbers_cm-1": "54 65 69 75 129 152 196 244 282 294 317 327 436 482 535 614 645 793 795 825 871 878 879 918 976 1004 1019 1035 1042 1078 1180 1209 1269 1322 1341 1349 1373 1408 1413 1422 2881 2931 2942 2971 3132 3139 3148 3158", "poses_and_their_eV_above_it_on_the_structures_mesh": [["Ir to 3 Ir; C to 1 Ir", 0.0], ["Ir to 3 Ir; C to 1 Ir", 0.05], ["Ir to 3 Ir; C to 1 Ir (×4)", 0.14], ["Ir to 4 Ir; C to 1 Ir", 0.18]], "structure_Å": "Ir1 0.00 0.00 1.94; C2 3.04 3.04 2.98; H3 3.95 3.50 2.56; H4 3.18 2.97 4.08; H5 2.20 3.73 2.79; C6 2.80 1.65 2.39; H7 3.69 1.02 2.56; C8 1.65 0.98 3.06; C9 0.38 1.58 3.44; H10 0.09 2.61 3.25; C11 -0.44 0.58 4.06; H12 -1.45 0.73 4.43; C13 0.29 -0.65 4.06; H14 -0.07 -1.61 4.44; C15 1.56 -0.41 3.45; H16 2.34 -1.15 3.28; Ir(s) -1.48 -0.78 0.09; Ir(s) 1.42 -0.80 0.00; Ir(s) -0.05 1.71 0.02; Ir(s) 2.72 1.65 0.20"}, "run_times": ["a search for a fragment's poses with the learned potential PET-MAD (112 atoms): 1,034 s on 16 vCPUs (AMD EPYC).", "relaxations with a learned potential, and not DFT (112 atoms): 18 s on one shared H100.", "rev-vdW-DF2 relaxation of a slab, 5 runs (96 to 112 atoms): 58 to 404 s each on 16 vCPUs (AMD EPYC).", "rev-vdW-DF2 single point on a slab, with a search for lower electronic states, 3 runs (96 to 112 atoms): 37 to 687 s each on 16 vCPUs (AMD EPYC).", "r²SCAN+rVV10 single point on a slab, with a search for lower electronic states, 2 runs (96 to 112 atoms): 276 to 326 s each on 16 vCPUs (AMD EPYC).", "optB88-vdW single point on a slab, with a search for lower electronic states, 2 runs (96 to 112 atoms): 70 to 112 s each on 16 vCPUs (AMD EPYC).", "RPBE single point on a slab, with a search for lower electronic states, 2 runs (96 to 112 atoms): 52 to 83 s each on 16 vCPUs (AMD EPYC).", "rev-vdW-DF2 force constants of an adsorbate by finite differences in the DFT code, 3 runs (112 atoms): 981 to 1,375 s each on 16 vCPUs (AMD EPYC)."]}